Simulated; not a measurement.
{"formula": "La2Ir4AuAs3", "space_group": "P-4m2", "property": "Mössbauer parameters", "of": {"nucleus": "197Au"}, "method": {"name": "r²SCAN", "program": "dft", "known_error": "Those of linear gold(I) were 11 to 38% too small, and those of square-planar gold(III) up to 1.9 mm/s off, most of all where the measured one is near zero."}, "notes": ["Spin–orbit coupling is left out, which can move the gradients at and beside Ir and Au. In our tests it moved some heavy elements' by next to nothing, and Bi's in Bi₂Se₃ by over half.", "The line was fitted to shifts from −1.47 to +2.45 mm/s, so one outside that range may be further off."], "values": {"sites": {"Au": {"isomer_shift_mm_per_s": null, "quadrupole_splitting_mm_per_s": -0.06, "Vzz_1e21_V_per_m2": -0.59, "asymmetry": 0, "Vzz_axis": "along c"}}}, "structure": {"cell": {"a": 4.245, "c": 10.563}, "sites": [["La", "2g", 0, 0.5, 0.255], ["Ir", "1a", 0, 0, 0], ["Ir", "1b", 0.5, 0.5, 0], ["Ir", "2g", 0, 0.5, 0.6456], ["Au", "1c", 0.5, 0.5, 0.5], ["As", "1d", 0, 0, 0.5], ["As", "2g", 0, 0.5, 0.8688]], "relaxed_in": "r²SCAN", "starting_structure": "a calculated one from the Alexandria database"}, "ground_state": {"method": "r²SCAN", "program": "dft", "energy_above_hull_meV_per_atom": 103, "magnetic_order": "none"}, "notes_on_the_results": {"notes": ["The parameters are for atoms at rest. Velocities are for the γ ray of 77.3 keV. The splitting has the sign of eQVzz, for the ground level's tabulated quadrupole moment Q of +547 mb (Stone, IAEA, INDC(NDS)-0833, 2021).", "At Au the isomer shift comes out as +2.95 mm/s.", "By Löwdin's projections in the DFT code, Au's d orbitals hold 9.61 electrons, and dxy + dx²−y² − (dxz + dyz)/2 − dz² is +0.01, with z along the axis of Vzz. These counts move charge from anions to cations, so they compare only between sites with like neighbours, and to about 0.03 electron. A positive imbalance makes Vzz more positive, but uneven p orbitals, which aren't counted, often outweigh it.", "The isomer shift is against a source in Pt, from the density at the nucleus by a straight line that is fitted to the measured shifts of 12 sites. It misses those by nearly a fifth of their range, so the shift isn't given as a value."]}, "run_times": {"this_property": ["r²SCAN single point with electric field gradients (10 atoms, 2,250 k-points): 4.2 min on 4 vCPUs (Intel Xeon).", "r²SCAN single point with electric field gradients on a coarser k-mesh as a check (10 atoms, 968 k-points): 77 s on 4 vCPUs (Intel Xeon).", "r²SCAN single point (10 atoms, 486 k-points): 61 s on 4 vCPUs (Intel Xeon).", "Together these used 26 vCPU-minutes."]}}